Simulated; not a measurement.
{"formula": "Hf8C3N4", "space_group": "C2/m", "property": "Bader charges", "method": {"name": "r²SCAN, with Bader's analysis of the density", "program": "our DFT code", "known_error": "In our tests on over 100 crystals, our DFT code's and VASP's mean charges of an element differed by 0.01 e in the median, and by about 0.3 e at most, in perchlorates, where our DFT code's match a calculation with all the electrons."}, "notes": ["Sites are numbered by element in the order of the structure's list, and are given only where an element's atoms differ by 0.05 e or more.", "A Bader charge is not an oxidation state: in a salt it's usually smaller, and in an alloy it also counts how the atoms share the space.", "Our own script averages the atoms' charges, and gives any maximum of the density on a bond between two like atoms of a non-metal or metalloid to those atoms.", "Electrons between the atoms, as in an electride, count as an atom's unless the density has a maximum there.", "The values leave out spin–orbit coupling."], "structure": {"cell": {"a": 9.125, "b": 9.148, "c": 6.46, "beta": 134.85}, "sites": [["Hf", "4g", 0, 0.2481, 0], ["Hf", "4h", 0, 0.2552, 0.5], ["Hf", "4i", 0.2541, 0, 0.4995], ["Hf", "4i", 0.2549, 0, 0.0116], ["C", "2a", 0, 0, 0], ["C", "4f", 0.25, 0.25, 0.5], ["N", "2b", 0, 0.5, 0], ["N", "2d", 0, 0.5, 0.5], ["N", "4e", 0.25, 0.25, 0]], "relaxed_in": "r²SCAN", "starting_structure": "a calculated one from the Alexandria database"}, "values": {"mean_charges_e": {"Hf": 1.84, "C": -2.26, "N": -1.97}, "charges_of_unlike_sites_e": {"Hf1": 2.11, "Hf2": 1.75, "Hf3": 1.76, "Hf4": 1.72}, "mean_basin_volumes_Å3": {"Hf": 12.6, "C": 13.9, "N": 12.2}}, "ground_state": {"method": "r²SCAN", "program": "our DFT code", "energy_above_hull_meV_per_atom": 25, "magnetic_order": "none"}, "run_times": {"this_property": ["Our DFT code, r²SCAN single point with Bader charges (15 atoms, 8×8×8 k-mesh): 30 s on 16 vCPUs (AMD EPYC)."]}}